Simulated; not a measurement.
{"formula": "Mg16Zn12Sn", "space_group": "Cm", "property": "electric field gradients and quadrupole couplings", "method": {"name": "r²SCAN", "program": "dft", "known_error": "In our tests on 74 crystals, 83 quadrupole couplings of various elements lay typically 10% from the measured ones, and within 25% four times in five, though small ones can be far off."}, "notes": ["The gradients are for atoms at rest. Vzz is the tensor's principal value of largest size. A coupling is the size of eQVzz/h, for the isotope's tabulated quadrupole moment Q (Stone, IAEA, INDC(NDS)-0833, 2021). A site's number counts its element's sites in the structure's order.", "Spin–orbit coupling is left out, which can move the gradients at and beside Sn. In our tests it moved some heavy elements' by next to nothing, and Bi's in Bi₂Se₃ by over half."], "caution": "Some of these results are doubtful; see the notes after them.", "values": {"sites": {"Mg1": {"Vzz_1e21_V_per_m2": -0.17, "asymmetry": 0.63, "isotope": "25Mg", "quadrupole_coupling_size_MHz": 0.817, "highest_NQR_line_MHz": 0.23}, "Mg2": {"Vzz_1e21_V_per_m2": 0.79, "asymmetry": 0.27, "isotope": "25Mg", "quadrupole_coupling_size_MHz": 3.8, "highest_NQR_line_MHz": 1.13}, "Mg3": {"Vzz_1e21_V_per_m2": 0.85, "asymmetry": 0.39, "isotope": "25Mg", "quadrupole_coupling_size_MHz": 4.09, "highest_NQR_line_MHz": 1.19}, "Mg4": {"Vzz_1e21_V_per_m2": 0.38, "asymmetry": 0.54, "isotope": "25Mg", "quadrupole_coupling_size_MHz": 1.82, "highest_NQR_line_MHz": 0.519}, "Mg5": {"Vzz_1e21_V_per_m2": 0.35, "asymmetry": 0.25, "isotope": "25Mg", "quadrupole_coupling_size_MHz": 1.67, "highest_NQR_line_MHz": 0.495}, "Mg6": {"Vzz_1e21_V_per_m2": 0.57, "asymmetry": 0.27, "isotope": "25Mg", "quadrupole_coupling_size_MHz": 2.75, "highest_NQR_line_MHz": 0.813}, "Mg7": {"Vzz_1e21_V_per_m2": 0.44, "asymmetry": 0.81, "isotope": "25Mg", "quadrupole_coupling_size_MHz": 2.11, "highest_NQR_line_MHz": 0.578}, "Mg8": {"Vzz_1e21_V_per_m2": 0.56, "asymmetry": 0.55, "isotope": "25Mg", "quadrupole_coupling_size_MHz": 2.69, "highest_NQR_line_MHz": 0.765}, "Mg9": {"Vzz_1e21_V_per_m2": 0.6, "asymmetry": 0.8, "isotope": "25Mg", "quadrupole_coupling_size_MHz": 2.9, "highest_NQR_line_MHz": 0.794}, "Mg10": {"Vzz_1e21_V_per_m2": 0.49, "asymmetry": 0.63, "isotope": "25Mg", "quadrupole_coupling_size_MHz": 2.35, "highest_NQR_line_MHz": 0.662}, "Zn1": {"Vzz_1e21_V_per_m2": -2.08, "asymmetry": 0.44, "Vzz_axis": "at 17° to its shortest bond (to Zn)", "isotope": "67Zn", "quadrupole_coupling_size_MHz": 6.13, "highest_NQR_line_MHz": 1.78}, "Zn2": {"Vzz_1e21_V_per_m2": -1.78, "asymmetry": 0.53, "Vzz_axis": "at 33° to its shortest bond (to Zn)", "isotope": "67Zn", "quadrupole_coupling_size_MHz": 5.26, "highest_NQR_line_MHz": 1.5}, "Zn3": {"Vzz_1e21_V_per_m2": 0.76, "asymmetry": 0.83, "Vzz_axis": "at 88° to its shortest bond (to Zn)", "isotope": "67Zn", "quadrupole_coupling_size_MHz": 2.23, "highest_NQR_line_MHz": 0.607}, "Zn4": {"Vzz_1e21_V_per_m2": 1.48, "asymmetry": 0.91, "Vzz_axis": "at 68° to its shortest bond (to Zn)", "isotope": "67Zn", "quadrupole_coupling_size_MHz": 4.38, "highest_NQR_line_MHz": 1.18}, "Zn5": {"Vzz_1e21_V_per_m2": 1.14, "asymmetry": 0.88, "Vzz_axis": "at 87° to its shortest bond (to Zn)", "isotope": "67Zn", "quadrupole_coupling_size_MHz": 3.36, "highest_NQR_line_MHz": 0.907}, "Zn6": {"Vzz_1e21_V_per_m2": 0.79, "asymmetry": 0.73, "Vzz_axis": "at 81° to its shortest bond (to Zn)", "isotope": "67Zn", "quadrupole_coupling_size_MHz": 2.34, "highest_NQR_line_MHz": 0.646}, "Zn7": {"Vzz_1e21_V_per_m2": 1.64, "asymmetry": 0.47, "Vzz_axis": "at 25° to its shortest bond (to Zn)", "isotope": "67Zn", "quadrupole_coupling_size_MHz": 4.83, "highest_NQR_line_MHz": 1.39}, "Sn": {"Vzz_1e21_V_per_m2": 6.92, "asymmetry": 0.21}}}, "structure": {"cell": {"a": 10.183, "b": 14.105, "c": 9.122, "beta": 125.59}, "sites": [["Mg", "2a", 0, 0, 0], ["Mg", "2a", 0.0221, 0, 0.689], ["Mg", "2a", 0.3429, 0, 0.3408], ["Mg", "2a", 0.6052, 0, 0.2937], ["Mg", "4b", 0.0257, 0.2983, 0.3235], ["Mg", "4b", 0.0382, 0.3657, 0.9975], ["Mg", "4b", 0.2008, 0.1926, 0.6818], ["Mg", "4b", 0.3207, 0.3187, 0.9921], ["Mg", "4b", 0.3469, 0.3499, 0.3943], ["Mg", "4b", 0.4492, 0.1632, 0.5979], ["Zn", "2a", 0.6484, 0, 0.8168], ["Zn", "2a", 0.8079, 0, 0.1613], ["Zn", "4b", 0.0064, 0.1872, 0.825], ["Zn", "4b", 0.0819, 0.0957, 0.34], ["Zn", "4b", 0.186, 0.1885, 0.1886], ["Zn", "4b", 0.2355, 0.4049, 0.6352], ["Zn", "4b", 0.2817, 0.0941, 0.02], ["Sn", "2a", 0.3111, 0, 0.675]], "relaxed_in": "r²SCAN", "starting_structure": "a calculated one from the Alexandria database"}, "ground_state": {"method": "r²SCAN", "program": "dft", "energy_above_hull_meV_per_atom": 58, "magnetic_order": "none"}, "notes_on_the_results": {"notes": ["At Zn1, a coarser mesh of k-points changes the gradient by 8%.", "At Zn2, a coarser mesh of k-points changes the gradient by 9%.", "At Zn3, a coarser mesh of k-points changes the gradient by 22%.", "At Zn4, a coarser mesh of k-points changes the gradient by 6%.", "At Zn5, a coarser mesh of k-points changes the gradient by 10%.", "At Zn6, a coarser mesh of k-points changes the gradient by 14%.", "At Mg1, Mg2, Mg3, Mg4, Mg5, Mg6, Mg7, Mg8, Mg9, Mg10 and Sn, a coarser mesh of k-points may change the gradient by up to a quarter, or by 0.04 × 10²¹ V/m² where it is small.", "Where the asymmetry is near 1, Vzz's sign and axis say little."]}, "run_times": {"this_property": ["r²SCAN single point with electric field gradients, 2 runs (29 atoms): 53 s (96 k-points) and 1.8 min (200 k-points) on 16 vCPUs (Intel Xeon)."]}}